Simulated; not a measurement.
{"material": "amorphous Sb₃₄Se₆₆", "nominal_atomic_percent": {"Sb": 34.0, "Se": 66.0}, "how_its_cells_were_made": "A learned potential (a NEP) cooled 6 melts of about 100 atoms (starting temperature 1200 K) at 0.7 to 2.1 K/ps, under 0.3 GPa, and another, PET-MAD, annealed them. VASP, in r²SCAN+rVV10 without spin, then relaxed each glass's atoms and volume at 0 K. The melts were cooled under a load, which was chosen to bring six trial glasses near their measured densities. So fast a quench leaves more disorder than a real glass has, and the composition may really crystallise or unmix.", "cell": "Number 5 of 6. One cell's values scatter about the glass's.", "atoms_in_the_cell": {"Sb": 34, "Se": 66}, "structure": {"method": "A learned potential's quench, last relaxed in r²SCAN+rVV10 by our DFT code.", "cubic_cell_side_angstrom": 14.45, "positions_angstrom": {"Sb": [[6.03, 3.16, 2.13], [3.95, 6.38, 11.55], [1.42, 1.29, 12.58], [10.58, 4.65, 3.85], [10.31, 5.22, 14.19], [1.42, 6.68, 4.6], [12.39, 10.88, 4.14], [6.71, 2.5, 13.07], [4.92, 5.66, 5.34], [4.53, 9.35, 6.56], [13.94, 4.96, 12.7], [6.43, 14.01, 3.45], [11.16, 10.75, 13.24], [6.62, 9.06, 12.46], [3.44, 6.06, 1.21], [0.4, 12.56, 0.28], [5.31, 11.32, 0.5], [1.76, 0.79, 3.1], [12.78, 0.38, 10.8], [4.09, 1.52, 9.7], [7.76, 11.15, 6.54], [13.29, 2.31, 5.15], [8.47, 13.49, 0.63], [0.52, 7.47, 8.45], [11.93, 7.66, 5.55], [10.01, 0.19, 6.95], [2.05, 3.99, 7.42], [12.26, 0.77, 1.92], [12.6, 4.27, 9.01], [5.48, 12.99, 9.28], [9.77, 9.15, 2.2], [12.88, 8.06, 11.71], [1.96, 13.11, 8.47], [13.24, 12.91, 7.68]], "Se": [[6.29, 10.55, 8.67], [14.26, 13.41, 2.75], [10.44, 13.53, 10.71], [3.6, 2.66, 12.0], [2.7, 4.36, 4.63], [5.91, 10.62, 4.78], [3.3, 12.4, 10.57], [1.6, 1.18, 9.1], [12.32, 8.24, 2.97], [12.68, 5.84, 0.4], [13.87, 2.78, 2.61], [6.09, 5.99, 13.07], [8.83, 3.36, 8.72], [11.86, 3.76, 11.55], [13.45, 9.69, 13.73], [8.89, 0.26, 2.89], [4.55, 3.56, 8.22], [9.28, 1.79, 13.38], [13.33, 10.19, 7.1], [1.09, 10.01, 3.41], [8.41, 7.87, 9.72], [2.45, 14.18, 14.42], [13.76, 4.72, 5.98], [6.74, 7.83, 6.5], [2.25, 11.57, 4.99], [10.23, 2.83, 0.88], [10.58, 12.53, 8.59], [12.7, 14.41, 14.03], [5.21, 1.79, 4.17], [7.74, 3.68, 6.67], [9.95, 6.2, 10.32], [1.01, 6.39, 2.08], [6.42, 5.46, 3.28], [9.28, 6.03, 2.01], [11.16, 9.79, 10.8], [10.99, 11.5, 1.99], [6.41, 11.73, 12.63], [7.53, 13.73, 6.28], [9.73, 8.7, 14.1], [7.55, 0.65, 11.39], [13.99, 12.59, 10.36], [4.36, 8.9, 11.12], [6.76, 6.65, 8.56], [11.69, 13.47, 5.33], [2.22, 6.73, 13.47], [5.66, 8.68, 0.38], [9.81, 6.19, 5.72], [2.87, 6.54, 7.82], [7.6, 1.28, 9.12], [11.87, 6.9, 9.04], [1.09, 1.04, 5.62], [10.46, 9.84, 5.64], [7.53, 11.36, 1.91], [1.2, 9.73, 7.17], [4.22, 13.51, 7.11], [12.54, 1.18, 8.33], [7.1, 4.55, 11.45], [3.66, 3.43, 1.06], [3.85, 7.85, 4.3], [3.29, 13.07, 3.56], [0.52, 3.08, 14.19], [0.57, 4.68, 9.79], [8.97, 2.74, 4.88], [0.77, 8.68, 10.7], [2.05, 10.54, 1.41], [5.99, 14.42, 0.71]]}}, "density": {"method": "The volume that VASP's r²SCAN+rVV10 gave after the learned potential's quench.", "known_error": "It was about 4% under the measured density in 32 chalcogenide glasses and films.", "g_per_cm3": 5.15}, "thermal_conductivity": {"method": "Calculated by the harmonic theory of Allen and Feldman, in r²SCAN+rVV10 without spin, by our plane-wave PAW DFT code. That relaxed the cell's atoms again at its volume, to 0.003 eV/Å, and found its force constants by perturbation theory, at 300 eV and Γ. They were interpolated to 4×4×4 wavevectors, with the long-ranged forces of the Born charges. A mode's diffusivity sums its couplings to the others by the heat flux, and we gave that sum's delta function a Gaussian's standard deviation of 0.33 meV, which is four spacings of the lower half of the modes. The modes have Bose–Einstein statistics, and the structure is frozen at every temperature. Anharmonicity, the long free paths of sound waves, any electrons' heat and a film's interfaces are left out.", "known_error": "It usually reads low, and it failed its check on changes. For about 35 chalcogenide glasses and films at room temperature, it gave a median of about 0.75 of the measured value, and 0.6 to 1.15 for eight in ten. Most bulk selenides read about 0.7, as did Ge₂Sb₂Te₅, the best-measured film, while one laboratory's films and two Te-rich glasses mostly read high. It followed the changes among bulk Ge–Ga–Se glasses, but among like tellurides it did worse than assuming none. Other temperatures are unchecked, and many such glasses soften or crystallise below 600 K.", "cautions": ["Some of these results are doubtful; see the notes after them."], "at_300_k_w_per_m_k": 0.174, "along_x_y_and_z_at_300_k_w_per_m_k": [0.156, 0.186, 0.178], "by_temperature_w_per_m_k": {"100 K": 0.156, "150 K": 0.166, "200 K": 0.17, "250 K": 0.172, "300 K": 0.174, "400 K": 0.175, "500 K": 0.175, "600 K": 0.176}, "notes_on_the_results": {"cautions": ["In this cell, some interpolated modes away from Γ are imaginary, and are left out."]}}, "notes_on_the_results": {"remarks": ["2 of the 6 melts showed Bragg peaks at first, and ended amorphous only when cooled again, faster."]}, "run_times": ["r²SCAN+rVV10 relaxation, perturbation theory with a field and Allen–Feldman sums in our DFT code (100 atoms): 1,292 s on 16 vCPUs (AMD EPYC)."]}